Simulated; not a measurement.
{"formula": "Li2Ca2US6", "space_group": "C2/m", "property": "band gap", "method": {"name": "HSE06, without phonons or spin–orbit coupling, but for the values that name the coupling", "program": "dft", "known_error": "In our three tests on gaps that end in an empty f level, HSE06 without spin–orbit coupling lay 0 to 1.1 eV above the measured optical gap."}, "notes": ["The change that spin–orbit coupling makes to the gap is from HSE06 made self-consistent with it.", "Coordinates of k are in the reciprocal axes of the conventional cell."], "values": {"band_gap_eV": 2.37, "gap_type": "direct", "valence_top_at": "zone-boundary point k = (0, 1, 0.5)", "conduction_bottom_at": "zone-boundary point k = (0, 1, 0.5)", "least_direct_gap_eV": 2.37, "band_gap_with_spin_orbit_eV": 2.24, "gap_type_with_spin_orbit": "indirect, but nearly direct", "least_direct_gap_with_spin_orbit_eV": 2.25}, "structure": {"cell": {"a": 6.929, "b": 11.881, "c": 6.439, "beta": 107.15}, "sites": [["Li", "4g", 0, 0.1408, 0], ["Ca", "4h", 0, 0.3343, 0.5], ["U", "2c", 0, 0, 0.5], ["S", "4i", 0.2343, 0, 0.2599], ["S", "8j", 0.2149, 0.1545, 0.7386]], "relaxed_in": "r²SCAN", "starting_structure": "a calculated one from the Alexandria database"}, "ground_state": {"method": "r²SCAN", "program": "dft", "energy_above_hull_meV_per_atom": 64, "band_gap_eV": 1.21, "band_gap_with_spin_orbit_eV": 1.09, "magnetic_order": "none"}, "run_times": {"this_property": ["HSE06 single point with band energies, 2 runs (11 atoms): 25 s (20 k-points, bands at 1 k-point) and 4.0 min (80 k-points, bands at 5 k-points) on 16 vCPUs.", "HSE06+SOC single point with band energies (11 atoms, 20 k-points, bands at 1 k-point): 4.9 min on 16 vCPUs (Intel Xeon).", "Together these used 2.5 vCPU-hours."]}}